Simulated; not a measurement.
{"formula": "Ca5Sb2As2", "space_group": "Cmce", "property": "electric field gradients and quadrupole couplings", "method": {"name": "r²SCAN+rVV10", "program": "dft", "known_error": "In our tests on 74 crystals, 83 quadrupole couplings of various elements lay typically 10% from the measured ones, and within 25% four times in five, though small ones can be far off."}, "notes": ["The gradients are for atoms at rest. Vzz is the tensor's principal value of largest size. A coupling is the size of eQVzz/h, for the isotope's tabulated quadrupole moment Q (Stone, IAEA, INDC(NDS)-0833, 2021). A site's number counts its element's sites in the structure's order.", "Spin–orbit coupling is left out, which can move the gradients at and beside Sb. In our tests it moved some heavy elements' by next to nothing, and Bi's in Bi₂Se₃ by over half."], "caution": "Some of these results are doubtful; see the notes after them.", "values": {"sites": {"Ca1": {"Vzz_1e21_V_per_m2": -0.71, "asymmetry": 0.24, "isotope": "43Ca", "quadrupole_coupling_size_MHz": 0.701, "highest_NQR_line_MHz": 0.149}, "Ca2": {"Vzz_1e21_V_per_m2": 2.69, "asymmetry": 0.84, "isotope": "43Ca", "quadrupole_coupling_size_MHz": 2.65, "highest_NQR_line_MHz": 0.526}, "Sb": {"Vzz_1e21_V_per_m2": 45.9, "asymmetry": 0.08, "isotope": "121Sb", "quadrupole_coupling_size_MHz": 603, "highest_NQR_line_MHz": 181}, "As": {"Vzz_1e21_V_per_m2": -1.56, "asymmetry": 0.27, "Vzz_axis": "at 16° to its shortest bond (to Ca)", "isotope": "75As", "quadrupole_coupling_size_MHz": 11.7, "highest_NQR_line_MHz": 5.92}}}, "structure": {"cell": {"a": 15.677, "b": 7.915, "c": 7.961}, "sites": [["Ca", "4a", 0, 0, 0], ["Ca", "16g", 0.1527, 0.171, 0.3383], ["Sb", "8f", 0, 0.1252, 0.626], ["As", "8d", 0.198, 0, 0]], "relaxed_in": "r²SCAN+rVV10", "starting_structure": "a guess, made by putting other elements into another crystal's structure, and relaxing or resizing it with learned potentials"}, "ground_state": {"method": "r²SCAN+rVV10", "program": "dft", "energy_above_hull_meV_per_atom": 0, "magnetic_order": "none"}, "notes_on_the_results": {"notes": ["By Löwdin's projections, As's p orbital along the axis of Vzz holds 1.44 electrons, and the two across it 1.43 each on average. These counts move charge from anions to cations, so they compare only between sites with like neighbours, and to about 0.03 electron. In our tests an imbalance of under 0.2 electron followed the gradient poorly.", "Where the asymmetry is near 1, Vzz's sign and axis say little.", "The remaining notes are on the crystal's structure and ground state.", "In r²SCAN+rVV10, a gap as narrow as this crystal's is often half the real one, or less."]}, "run_times": {"this_property": ["r²SCAN+rVV10 single point with electric field gradients (18 atoms, 90 k-points): 14 s on 16 vCPUs (AMD EPYC).", "r²SCAN+rVV10 single point (18 atoms, 90 k-points): 17 s on 16 vCPUs (AMD EPYC).", "Together these used 8.3 vCPU-minutes."]}}